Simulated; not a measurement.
{"formula": "Rb2Pt(CN)4", "space_group": "Imma", "property": "surface energy and band edges", "of": {"face": "(1 0 0)", "terminations": ["half a plane of Rb, with N at 1.64 Å beneath it as cut", "half a plane of Rb, with N at 1.64 Å beneath it as cut"]}, "method": {"name": "r²SCAN on a slab, with HSE06 for the band edges that are marked so", "program": "dft", "known_error": "In our tests on ten faces, ionisation energies were on average 0.4 eV off in HSE06 and 0.8 in r²SCAN, and up to 1.1 and 1.7 too low (MgO), and seven faces' affinities 0.3 and 0.4 eV off on average, and up to 0.9 and 1.2; the surface energy is untested."}, "notes": ["The cut leaves half of one plane on each side, and a face that ends in a whole plane can have very different values.", "The cut breaks 12.8 Rb–N (2.99 to 3.38 Å) and 6.4 Rb–C (3.40 to 3.45 Å) bonds per nm², for the two new faces together.", "The slab's two sides end in the same planes, but their atoms may lie differently, so its energy and stress are their means, and any pair of numbers has one for each.", "The slab is bare and stoichiometric. A learned potential (PET-OMat) chose its cut and starting positions, from which r²SCAN relaxed it, with its middle held. A reconstruction may have been missed.", "The remaining notes are on the crystal's structure and ground state.", "The gap in r²SCAN is typically 20 to 30% too narrow, by our tests.", "With spin–orbit coupling a gap in r²SCAN is usually too narrow, so it needn't be nearer the real one than the gap without."], "values": {"mean_surface_energy_J_per_m2": 0.18, "ionisation_energy_eV": [4.83, 5.09], "electron_affinity_eV": [2.2, 2.46], "ionisation_energy_hse06_eV": [5.41, 5.65], "electron_affinity_hse06_eV": [1.93, 2.18], "mean_tensile_surface_stress_averaged_over_directions_N_per_m": -0.3, "outer_atoms_move_out_from_slab_middle_A": [{"Rb": -0.23}, {"Rb": -0.77}]}, "structure": {"cell": {"a": 7.435, "b": 11.167, "c": 11.184}, "sites": [["Rb", "4a", 0, 0, 0], ["Rb", "4e", 0, 0.25, 0.7221], ["Pt", "4c", 0.25, 0.25, 0.25], ["C", "8g", 0.25, 0.0727, 0.25], ["C", "8i", 0.2373, 0.25, 0.0733], ["N", "8g", 0.25, 0.5315, 0.25], ["N", "8i", 0.2206, 0.25, 0.9699]], "relaxed_in": "r²SCAN", "starting_structure": "a measured one from the Crystallography Open Database", "slab": {"atoms": 110, "thickness_A": 18.6, "surface_cell": {"a": 11.17, "b": 11.18, "gamma": 90.0}}}, "ground_state": {"method": "r²SCAN", "program": "dft", "energy_above_hull_meV_per_atom": 0, "magnetic_order": "none"}, "notes_on_the_results": {"notes": ["The values leave out spin–orbit coupling, which takes the crystal's gap from 2.63 to 2.44 eV, and can move both band edges.", "Another cut of this face gives 0.2 J/m²."]}, "run_times": {"this_property": ["The learned potential PET-OMat, first guess at the structure, which DFT may not use (22 atoms): 9 s on 4 vCPUs (AMD EPYC).", "The learned potential PET-OMat, screening and relaxations of candidate slabs, 5 runs (at most 128 atoms): from 2.7 min (1 face) to 10 min (12 faces) on 16 vCPUs (AMD EPYC), summing to 29 min.", "r²SCAN single point, 16 runs: from 20 s (44 atoms, 9 k-points, cell with vacuum) to 2.9 min (66 atoms, 49 k-points, cell with vacuum) on 16 vCPUs (AMD EPYC), summing to 12 min.", "r²SCAN single point, 7 runs: from 11 s (22 atoms, 36 k-points) to 41 s (44 atoms, 4 k-points, cell with vacuum) on 4 vCPUs (AMD EPYC), summing to 2.6 min.", "r²SCAN relaxation in a fixed cell, 8 runs (cell with vacuum): from 25 s (44 atoms, 4 k-points, 5 steps) to 92 s (110 atoms, 4 k-points, 6 steps) on 16 vCPUs (AMD EPYC), summing to 6.7 min.", "r²SCAN single point with band energies, 4 runs (cell with vacuum): from 64 s (66 atoms, 9 k-points, bands at 13 k-points) to 1.9 min (110 atoms, 4 k-points, bands at 12 k-points) on 16 vCPUs (AMD EPYC), summing to 5.9 min.", "r²SCAN single point with band energies (22 atoms, 3×3×3 k-mesh, bands at 1 k-point): 10 s on 4 vCPUs (AMD EPYC).", "HSE06 single point with band energies (22 atoms, 3×3×3 k-mesh, bands at 1 k-point): 14 s on 16 vCPUs (AMD EPYC).", "HSE06 single point, 4 runs (4 k-points, cell with vacuum): from 50 s (44 atoms) to 2.8 min (66 atoms) on 16 vCPUs (AMD EPYC), summing to 7.4 min.", "Together these used 17 vCPU-hours.", "These runs were for 6 cuts of its faces together."]}}